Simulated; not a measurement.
{"formula": "Rb2GeBr5Cl", "space_group": "I4mm", "property": "effective masses", "method": {"name": "r²SCAN+rVV10 without spin–orbit coupling or phonons, as the bare bands' conductivity masses, averaged over each edge's carriers at 300 K", "program": "The DFT code and BoltzTraP2 26.3.1"}, "notes": ["A carrier's mass is the harmonic mean over directions.", "The distance to the next band is the least at one k-point, among the states within 0.1 eV of the edge."], "caution": "Some of these results are doubtful; see the notes after them.", "structure": {"cell": {"a": 7.309, "c": 10.26}, "sites": [["Rb", "4b", 0, 0.5, 0], ["Ge", "2a", 0, 0, 0.2483], ["Br", "2a", 0, 0, 0.4913], ["Br", "8c", 0.2407, 0.2407, 0.2493], ["Cl", "2a", 0, 0, 0.0227]], "relaxed_in": "r²SCAN+rVV10", "starting_structure": "a calculated one from the Alexandria database"}, "values": {"electron_mass_mₑ": 0.37, "electron_masses_by_direction_mₑ": {"in the ab plane": 0.36, "along c": 0.39}, "electron_density_of_states_mass_mₑ": 0.35, "effective_density_of_conduction_states_at_300_K_per_cm3": 5.3e+18, "conduction_bottom_at": "Γ", "distance_to_the_next_conduction_band_eV": 4.42, "hole_mass_mₑ": 1.3, "hole_masses_by_direction_mₑ": {"in the ab plane": 0.87, "along c": 25}, "hole_density_of_states_mass_mₑ": 2.6, "effective_density_of_valence_states_at_300_K_per_cm3": 1.1e+20, "valence_top_at": "Γ", "distance_to_the_next_valence_band_eV": 0.04}, "ground_state": {"method": "r²SCAN+rVV10", "program": "dft", "energy_above_hull_meV_per_atom": 4, "magnetic_order": "none"}, "notes_on_the_results": {"notes": ["The gap of these bands, 0.99 eV, is well under HSE06's with spin–orbit coupling, 1.67, so their edges may be other states than the real ones, or have other shapes.", "The remaining notes are on the crystal's structure and ground state.", "At its size, the gap in r²SCAN+rVV10 is typically 20 to 40% too narrow, by our tests, and can be under half the real one."], "on_the_method": {"known_error": "These bands' gap is far from HSE06's, which our tests don't cover, and a light band's mass can then be off by a factor of two or more."}}, "run_times": {"this_property": ["r²SCAN+rVV10 single point with band energies, 2 runs (9 atoms, 75 k-points): 15 s (bands at 25 k-points) and 19 s (bands at 27 k-points) on 4 vCPUs (Intel Xeon).", "r²SCAN+rVV10 single point with band energies, 4 runs (9 atoms, 75 k-points): from 20 s (bands at 248 k-points) to 27 s (bands at 150 k-points) on 16 vCPUs (Intel Xeon), summing to 98 s.", "BoltzTraP2, band interpolation and Boltzmann transport (9 atoms, 4 bands, 422 irreducible k-points): 8 s on 4 vCPUs (AMD EPYC).", "Together these used 29 vCPU-minutes."]}}